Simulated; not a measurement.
{"formula": "GdCoTeO6", "space_group": "P-31c", "property": "Mössbauer parameters", "of": {"nucleus": "155Gd"}, "method": {"name": "r²SCAN", "program": "dft", "known_error": "In our tests its isomer shifts missed 17 measured ones by 0.02 mm/s on average, of a range of 0.7."}, "notes": ["The parameters are for atoms at rest. Velocities are for the γ ray of 86.5 keV. They are calculated without the U, on the structure and in the magnetic order that r²SCAN+U gave. The coupling is eQVzz, for the ground level's tabulated quadrupole moment Q of +1270 mb (Stone, IAEA, INDC(NDS)-0833, 2021).", "The isomer shift is against a source in SmPd₃, from the density at the nucleus by a straight line that is fitted to the measured shifts of 17 sites. Thirteen of those sites are in closely related silicides, and none is in an oxide. In our tests on three metals, Vzz was 0.4 to 1.6 times the measured one.", "Spin–orbit coupling is left out, which can move the gradients at and beside Gd and Te. In our tests it moved some heavy elements' by next to nothing, and Bi's in Bi₂Se₃ by over half.", "The gradients are those of the magnetic state, whose order, uneven filling of the orbitals or slight distortion can give a site a gradient or an asymmetry that the structure's symmetry forbids.", "The remaining notes are on the crystal's structure and ground state.", "In our tests on oxides, the gap in r²SCAN with a U missed measured ones by 0.5 eV on average, and was about as often too wide as too narrow.", "r²SCAN+U can choose the wrong magnetic order, or give one to a crystal that really has none."], "caution": "The crystal's structure or ground state is in some doubt; see the notes after the results.", "structure": {"cell": {"a": 5.02, "c": 9.998}, "sites": [["Gd", "2b", 0, 0, 0], ["Co", "2c", "1/3", "2/3", 0.25], ["Te", "2d", "2/3", "1/3", 0.25], ["O", "12i", 0.0021, 0.3672, 0.1434]], "relaxed_in": "r²SCAN+U (U = 2.3 eV on Co)", "starting_structure": "a guess, made by putting other elements into another crystal's structure, and relaxing or resizing it with learned potentials"}, "values": {"sites": {"Gd": {"isomer_shift_mm_per_s": 0.54, "quadrupole_coupling_mm_per_s": -5.85, "Vzz_1e21_V_per_m2": -13.3, "asymmetry": 0, "Vzz_axis": "along c"}}}, "ground_state": {"method": "r²SCAN+U", "program": "dft", "energy_above_hull_meV_per_atom": 0, "magnetic_order": "ferromagnetic", "kind_of_order_is_decided_in_this_method": false}, "notes_on_the_results": {"notes": ["No hyperfine field is given, since in our tests at Eu and Gd its contact part was 3 to 8 times the whole measured field.", "The remaining notes are on the crystal's structure and ground state.", "The magnetic order is undecided, since the lowest states are too close to rank with confidence.", "The gap depends on the order: in r²SCAN+U and on the same k-points, another state, with opposed spins and no net moment, has a gap that is 0.05 eV wider."]}, "run_times": {"this_property": ["r²SCAN single point (18 atoms, 48 k-points, spin-polarised): 68 s on 4 vCPUs (Intel Xeon).", "r²SCAN single point (18 atoms, 256 k-points, spin-polarised): 60 s on 16 vCPUs (Intel Xeon).", "r²SCAN single point with electric field gradients (18 atoms, 256 k-points, spin-polarised): 38 s on 16 vCPUs (AMD EPYC).", "Together these used 31 vCPU-minutes."]}}